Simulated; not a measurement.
{"formula": "Sr2Zr7O16", "space_group": "R-3", "property": "point defect", "of": {"defect": "Cl on O's site", "site": ["O", "18f", 0.0057, 0.2802, 0.9577]}, "method": {"name": "r²SCAN supercell at one k-point, searched from several starting structures in PBEsol, relaxed in VASP, given its energies by single points in our DFT code, corrected for its size, and set against HSE06's band edges", "program": "VASP 6.6.1 for the supercells' structures, with our DFT code for their energies, our DFT code for the band edges and the permittivity, and pydefect 0.10.1 for the correction", "known_error": "Twenty donors' levels were 0.15 eV from measured ones on average, but the seven deeper than 0.1 eV were 0.4 off and the worst 1.4; formation energies were 0.5 eV off for Schottky and Frenkel pairs, nearly all in halides, and a like calculation of neutral oxygen vacancies was 0.8 eV off. All those tests but the oxygen vacancies' had VASP's energies for the supercells, and not our DFT code's. The cells weren't relaxed again in our DFT code, which would usually change the energies only slightly."}, "notes": ["The remaining notes are on the crystal's structure and ground state.", "The gap in r²SCAN is typically 20 to 30% too narrow, by our tests."], "caution": "Some of these results are doubtful; see the notes after them.", "values": {"host_band_gap_eV": 5.67, "stable_charges": null, "transition_levels": [{"charges": "+1/0", "above_valence_band_eV": null, "below_conduction_band_eV": null}, {"charges": "0/-1", "above_valence_band_eV": null, "below_conduction_band_eV": null}], "formation_energy_with_fermi_level_at_valence_band_top_eV": {"+1": -1.88, "0": null, "-1": 7.07}, "formation_energy_with_fermi_level_in_mid_gap_eV": 0.96, "growth_for_these_energies": {"favours_the_defect": "most", "chemical_potentials_from_elements_at_0_K_eV": {"Cl": -3.59, "O": -5.42}, "in_equilibrium_with": ["solid ZrO₂ from the Materials Project", "solid SrCl₂ from the Materials Project", "solid ZrO (structure by analogy)"]}, "unpaired_electrons": {"+1": 0, "0": 1, "-1": 0}}, "structure": {"cell": {"a": 6.417, "c": 26.833}, "sites": [["Sr", "6c", 0, 0, 0.3335], ["Zr", "3a", 0, 0, 0], ["Zr", "18f", 0.0015, 0.3715, 0.885], ["O", "6c", 0, 0, 0.2367], ["O", "6c", 0, 0, 0.4283], ["O", "18f", 0.0057, 0.2802, 0.9577], ["O", "18f", 0.0135, 0.2898, 0.1367]], "relaxed_in": "r²SCAN", "starting_structure": "a calculated one from the Materials Project"}, "ground_state": {"method": "r²SCAN", "program": "our DFT code", "energy_above_hull_meV_per_atom": 0, "magnetic_order": "none"}, "notes_on_the_results": {"notes": ["Charges from +1 to −3 were calculated, in a supercell of 75 atoms whose images lie 9.7 Å apart. There, at one mean-value k-point, away from Γ, VASP relaxed 21 defect structures with PBEsol, and then, with r²SCAN, the best at each charge that the defect held. A relaxation stops, often at its first step in the second functional, once it is predicted to gain under 4 meV more in the first or 8 meV in the second, and that gain is counted. One that runs out of steps may have up to 50 meV left. The size correction (after Kumagai and Oba) uses a static permittivity of 20 to 22 by axis. Of three sites it is on the one that is lowest at a charge of +1, by 1.62 and 2.21 eV in PBEsol. Its other charges were started only there, and on another site its levels may differ. Of the four sites that O has, only three were calculated.", "Aligned by the mean electrostatic potential, HSE06's valence-band top lies 0.72 eV below r²SCAN's, and its conduction-band bottom 0.38 eV above r²SCAN's, whose gap is 4.57 eV with the supercell's settings. Unless it is said below, a deep level stays put while those edges move, so its depth changes by that edge's shift.", "The formation energies and levels are from single points in our DFT code with r²SCAN, at the same k-point, on the structures that VASP relaxed: the perfect cell's and the defect's at charges of +1, 0, −1, −2 and −3, and also as the trapped electron distorts it. The elements' energies are our DFT code's too, as the chemical potentials are. The structures, the spins, the orbitals that decide which states count and the relaxation that follows a capture are VASP's. So are r²SCAN's own gap and band edges above.", "At a charge of +1, it has 2 Zr at 2.43 to 2.46 Å, 2 Sr at 2.75 Å and 4 O at 2.78 to 2.88 Å, where O had 2 Zr at 2.04 to 2.11 Å, 2 Sr at 2.58 to 2.62 Å and 4 O at 2.74 to 2.88 Å. At a charge of −1, it has 2 Zr at 2.46 Å, 4 O at 2.71 to 2.93 Å and 2 Sr at 2.72 to 2.84 Å, where O had 2 Zr at 2.04 to 2.11 Å, 2 Sr at 2.58 to 2.62 Å and 4 O at 2.74 to 2.88 Å. At a charge of −3, it has 2 Zr at 2.48 Å, 2 Sr at 2.72 to 2.86 Å and 4 O at 2.72 to 2.94 Å, where O had 2 Zr at 2.04 to 2.11 Å, 2 Sr at 2.58 to 2.62 Å and 4 O at 2.74 to 2.88 Å. At a charge of 0 the defect has the localised electron. 38% of its orbital is on one Zr, with 16% on another Zr nearby. The first Zr's 6 bonds to O, of 2.03 to 2.27 Å, change by between −0.01 and +0.09 Å, and its bond to Cl, of 2.43 Å, lengthens by 0.02 Å.", "The following capture's numbers are only for information, and aren't settled, since the energy of one of its two charges isn't. At a charge of 0 the defect can capture a hole from the valence-band top, which frees 4.45 eV. The atoms then move, by 1.9 amu^½ Å in mass-weighted distance, and give 1.03 eV to phonons, so the emission peaks at 3.41 eV. Of that relaxation, 0.32 eV is the correction for the cell's size, mostly for the ions' polarisation beyond it. The motion and its forces are only those within the cell. By the forces that set off that motion, the phonons' mean energy is 62 meV, and so the Huang–Rhys factor is 17. That makes the band 0.59 eV wide at half its height in the cold, and 0.65 eV at 300 K. The two states' parabolas cross 2.8 eV up, which is the classical barrier to capture without light. Any error in HSE06's gap passes into these energies.", "At a charge of 0 the electron is loosely trapped. In our tests such ones came out up to 1.1 eV deeper than in HSE06, so that charge's energy and levels aren't settled. At a charge of −3, but for the move of the conduction-band bottom to HSE06's, electrons are bound hardly more deeply than in the perfect crystal, if at all, and may lie on the host. So that charge isn't counted. Whether a charge more negative than −1 is stable isn't known, since that turns on an energy that this method can't give.", "These numbers aren't settled, and are only for information. The charges that came out stable are +1, 0, −1 and −3. With the Fermi level at the valence-band top, the formation energy came out at 2.57 eV at a charge of 0, 12.07 eV at −2 and 16.67 eV at −3. A localised carrier's energy is from an orbital of the distorted cell without it, and moves with its band edge from r²SCAN to HSE06. Counted from the valence-band top, the runs put the level (+1/0) at 4.45 eV, the level (0/−1) at 4.50 eV and the level (−1/−3) at 4.80 eV.", "Cl₂ and O₂ are taken as no richer than at 1000 K and 1 bar, and all else is at 0 K. With the Fermi level less than 1.88 eV above the valence-band top its energy is below zero, so it would form until it had pushed the Fermi level back. The supercell's shape and volume were held, and the strain around this Cl reaches its images, so the formation energies may be too high or too low.", "Only the nearest neighbours are listed, so longer bonds may be left out. HSE06 often makes so wide a gap too narrow, by a few tenths of an eV or, in the widest, by over 2 eV, so levels may lie further from one edge or both than is given, and one just inside the true gap may be missed. The edges' error also passes into the formation energies of charged states, and of those with a shallow or localised carrier."]}, "run_times": {"this_property": ["Our DFT code, r²SCAN single point (25 atoms, 32 k-points): 5 s on 4 vCPUs (AMD EPYC 9R45).", "Our DFT code, HSE06 single point with band energies (25 atoms, 25 k-points, bands at 3 k-points): 96 s on 16 vCPUs (AMD EPYC).", "Our DFT code, r²SCAN single point with band energies (25 atoms, 81 k-points, bands at 4 k-points): 15 s on 4 vCPUs (Intel Xeon 6975P-C).", "Our DFT code, r²SCAN DFPT Γ-point phonons, permittivity and Born charges with their ground state (25 atoms, 32 k-points, further k-points of its own for the field's response): 51 s on 16 vCPUs (AMD EPYC).", "pydefect, finite-size charge corrections, 27 runs: 2 to 6 s each on 4 vCPUs (AMD EPYC), summing to 64 s.", "Our DFT code, r²SCAN single point, 7 runs (75 atoms, 1 k-point): from 10 s to 66 s (spin-polarised) on 4 vCPUs (Intel Xeon), summing to 4.0 min.", "Our DFT code, r²SCAN single point with band energies (25 atoms, 81 k-points, bands at 13 k-points): 38 s on 4 vCPUs (Intel Xeon).", "Its runs, timed or not, include those on the perfect crystal, and any on an element, but not those behind its hull of competing phases."]}}